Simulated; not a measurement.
{"formula": "CrTi4S8", "space_group": "R-3m", "property": "magnetic ground state among collinear orders", "method": {"name": "r²SCAN", "program": "dft", "known_error": "On metals of V to Ni other than oxides and halides in our tests, it told rightly whether a magnet has a net moment or is an antiferromagnet in 82 of 96, made strong magnets' net moments 14% too large on average, and gave moments to 13 of 22 that have no magnetic order. Its competing phases and elements may have used any of our builds. Put on one zero, their energies agreed within 0.13 meV per atom in nine of ten, but about one magnetic run in fifty ended in another state."}, "notes": ["The moments are spins alone, and a site's is that within a sphere whose radius is about 0.4 of its atom's shortest bond.", "A label such as Ti1 counts that element's sites, in the structure's order.", "The polarisation is averaged over about 0.1 eV.", "Moments that are too large can reverse the polarisation's sign, as they do in iron.", "In our tests r²SCAN made most magnetic metals' net moments too large, a few by over half. A weak moment can be several times too large, and even a large one may not be real.", "Without a U, r²SCAN can turn an insulating sulfide or selenide with moments into a metal, as r²SCAN did GaV₄S₈ in our tests, though most such metals had no gap in HSE06 either."], "caution": "Some of these results are doubtful; see the notes after them.", "values": {"magnetic_order": "ferrimagnetic", "kind_of_order_is_decided_in_this_method": true, "net_moment_μB_per_formula_unit": 2.94, "magnetisation_T": 0.14, "site_moments_μB": {"Cr": 3.25, "Ti1": -0.3, "Ti2": -0.05}, "spin_polarisation_at_fermi_level_percent": 22, "list_of_orders": [{"order": "parallel spins on Cr with Ti1 opposed", "energy_meV_per_magnetic_atom": 0}, {"order": "spins opposed in none of the Cr–Cr pairs at 6.85 Å and half at 7.14 Å", "energy_meV_per_magnetic_atom": 34}, {"order": "spins opposed in 2/3 of the Cr–Cr pairs at 6.85 Å and 2/3 at 7.14 Å", "energy_meV_per_magnetic_atom": 35}, {"order": "spins opposed in none of the Cr–Cr pairs at 6.85 Å and all at 7.14 Å", "energy_meV_per_magnetic_atom": 57}]}, "structure": {"cell": {"a": 6.845, "c": 17.848}, "sites": [["Cr", "3a", 0, 0, 0], ["Ti", "3b", 0, 0, 0.5], ["Ti", "9d", 0.5, 0, 0.5], ["S", "6c", 0, 0, 0.245], ["S", "18h", 0.1655, 0.8345, 0.0856]], "relaxed_in": "r²SCAN", "starting_structure": "a calculated one from the Alexandria database"}, "ground_state": {"method": "r²SCAN", "program": "dft", "energy_above_hull_meV_per_atom": 57}, "notes_on_the_results": {"notes": ["By their coarse meshes of k-points, the list's energies can be several meV off.", "The crystal lies 57 meV per atom above another structure of this formula, one built by analogy with a form of CoTi₄S₈, in space group C2/m.", "The pairs that S bridges at over 140° are Cr–S–Ti at 4.95 Å (178°), all opposed.", "This is the lowest state found from seven collinear starts. The list's distances and energies, per Cr, are from rougher runs with fewer k-points, on the structure relaxed from parallel spins. With the two compared states relaxed and with the full k-points, the best other state of short period whose large spins aren't parallel (spins opposed in 2/3 of the pairs at 6.85 Å and 2/3 at 7.14 Å) lies 24 meV per Cr higher. An order that turns over less often, as with two layers up and two down, or unevenly, as with one spin in four, lies closer to parallel spins, at +9.8 meV per Cr with the full k-points, but isn't counted as the best other state. The list leaves out further states, from +80 up."]}}